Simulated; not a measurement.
{"formula": "CoNi9Ga2", "space_group": "P4/mmm", "property": "orbital make-up of the electronic states", "method": {"name": "r²SCAN, with Löwdin's projections of the states", "program": "our DFT code", "known_error": "In our tests on 61 crystals, our DFT code and VASP agreed within 0.05 eV on a centre and 1 point on a share nine times in ten, but another choice of orbitals often changes a share by 10 to 60% of itself, and typically moves a centre by 0.1 eV, or by 0.3 for an early metal's d and 0.7 for a metal's p."}, "notes": ["Our DFT code projects the states on free atoms' orbitals, made orthogonal by Löwdin's method, and our own script averages over energy, so counts and shares are approximate.", "A shell's centre is the mean energy of the middle 80% of its filled states, over all its element's atoms, and its marks are the means around their 10% and 90% points. Its count includes its share of the bonds, so a formally empty shell has one too.", "Energies are from the Fermi level, and states are counted down to −12 eV, or −17 for Ga 4s and Ga 4p. A shell may have gaps between its marks, so its centre is a mean and needn't be a level. Weight in a distant band can pull a mark far out, and the centre too.", "Densities of states are of both spins, and are converged to about 5%, except beside narrow peaks and in dips. Those at the Fermi level are averaged over about 0.1 eV, so beside a steep edge they take in its tail.", "The rest of the states lies in shells that aren't named, such as most elements' outer s, or in no orbital, as between the atoms. Most metals' empty p shells aren't projected on, so their neighbours' counts and shares take in part of that weight.", "The remaining notes are on the crystal's structure and ground state.", "r²SCAN puts the magnetic metals Cr, Fe and Co too low in energy beside many of their compounds, so one that has been made can seem unstable, most of all where that element is among its competing phases.", "r²SCAN can give a metal moments that are too large, or that the real one lacks, and can choose the wrong order."], "structure": {"cell": {"a": 3.518, "c": 10.597}, "sites": [["Co", "1a", 0, 0, 0], ["Ni", "1c", 0.5, 0.5, 0], ["Ni", "2e", 0, 0.5, 0.5], ["Ni", "2h", 0.5, 0.5, 0.3317], ["Ni", "4i", 0, 0.5, 0.1623], ["Ga", "2g", 0, 0, 0.3328]], "relaxed_in": "r²SCAN", "starting_structure": "a calculated one from the Alexandria database"}, "values": {"filled_shells": {"Co 3d": {"electrons_per_atom": 7.7, "centre_eV": -3.02, "lower_mark_eV": -5.0, "upper_mark_eV": -0.8}, "Ni 3d": {"electrons_per_atom": 8.8, "centre_eV": -2.19, "lower_mark_eV": -4.1, "upper_mark_eV": -0.8}, "Ga 4s": {"electrons_per_atom": 1.3, "centre_eV": -7.58, "lower_mark_eV": -10.0, "upper_mark_eV": -2.4}, "Ga 4p": {"electrons_per_atom": 2.6, "centre_eV": -4.44, "lower_mark_eV": -7.6, "upper_mark_eV": -1.8}}, "states_at_the_fermi_level_per_eV_per_atom": 0.61, "mean_states_per_eV_per_atom_in_ranges_from_the_fermi_level": {"−1.5 to 0 eV": 1.66, "−0.3 to 0 eV": 0.56, "0 to 0.3 eV": 0.74, "0 to 1.5 eV": 0.58}, "shares_at_the_fermi_level_percent": {"Ni 3d": 74, "Co 3d": 14, "Ga 4p": 4, "Ga 4s": 2, "the rest": 7}, "states_at_the_fermi_level_per_eV_per_atom_of_its_element": {"Co 3d": 0.99, "Ni 3d": 0.6, "Ga 4s": 0.056, "Ga 4p": 0.14}}, "ground_state": {"method": "r²SCAN", "program": "our DFT code", "energy_above_hull_meV_per_atom": 5, "magnetic_order": "ferromagnetic"}, "notes_on_the_results": {"notes": ["Within 1.5 eV of the Fermi level the density of states, per eV and atom and averaged over about 0.1 eV, is highest (2.80) at −1.40 eV. Within 1.5 eV of the Fermi level it is lowest (0.34) at the upper end of that range."]}, "run_times": {"this_property": ["Our DFT code, r²SCAN single point with density of states (12 atoms, 400 k-points, 2,527-point k-mesh for the density of states, spin-polarised): 72 s on 16 vCPUs (AMD EPYC)."]}}